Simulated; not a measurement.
{"formula": "CdSe", "space_group": "F-43m", "property": "barrier to an atom's migration", "of": {"atom": "Se", "mechanism": "interstitial", "path": "the easiest"}, "method": {"name": "r²SCAN+rVV10 in a supercell, on paths from nudged elastic bands in the learned potential PET-MAD", "program": "The DFT code, with UPET 0.3.1 and ASE 3.30 for the paths", "known_error": "For insulators' own interstitials we have compared only four barriers with measurements, and plain r²SCAN was 0.2 to 0.4 eV too low for F in three fluorites, and 0.06 for Ag in AgBr."}, "notes": ["The barrier is the least energy, above the lowest form of one isolated interstitial, at which the hops that were found join into an endless path. The energy to make the interstitial, its binding to other defects, and zero-point motion are left out.", "The supercell has 54 atoms and repeats every 12.9 Å, with the crystal's lattice held. The supercell is neutral, but its interstitial may pass charge to the crystal's bands, and a real one may be charged.", "The potential's own values, the hops' lengths, the neighbours at the saddle and the size corrections come from structures that the learned potential PET-MAD relaxed and DFT didn't. The potential was trained on r²SCAN.", "Each energy has its own size correction, for the strain between the defect and its periodic copies, which the potential finds in a cell of 324 atoms.", "For such a defect a potential can be much farther from DFT than for a simple ion in a salt.", "Fixed settings of the search for hops, unless a run says otherwise: BFGS relaxes the defect's forms to 0.015 eV/Å or for 150 steps, whichever comes first. A band starts with 5 to 9 images between its ends, and has springs of 1 eV/Å² and the improved tangent. FIRE moves it to 0.3 eV/Å or for 25 steps, and then, with its top image climbing and looser limits for the others, to 0.04 eV/Å or for 80 steps. A band that passes a resting place is split there. A top image that hasn't settled is then moved on its own, by BFGS. A hop is given up if its ends relax to other places, if over 0.12 eV/Å is left on its top image, or if an atom jumps over 2.2 Å between images. In a larger cell BFGS relaxes each form and saddle to 0.01 eV/Å or for 110 steps, with a saddle kept from moving along its band. Any band still running 120 minutes into the search is stopped, and so is any relaxation at 180 minutes.", "Fixed settings of DFT's correction of a hop: it takes up to 10 quasi-Newton steps, which start from the potential's force constants and move no atom over 0.2 Å. They end once the next is predicted to change the energy by under 0.02 eV, or 0.06 after the last that is allowed, and that change is added. A saddle whose first forces reach 0.15 eV/Å (rms) is also tested by a step off it, if any step is left."], "caution": "Some of these results are doubtful; see the notes after them.", "structure": {"cell": {"a": 6.101}, "sites": [["Cd", "4a", 0, 0, 0], ["Se", "4c", 0.25, 0.25, 0.25]], "relaxed_in": "r²SCAN+rVV10", "starting_structure": "a calculated one from the Materials Project"}, "values": {"barrier_eV": 0.22, "path_crosses_the_crystal": "along ⟨110⟩, or along a like direction in a separate row", "hops_calculated_in_DFT": [{"between": "two like forms of the interstitial", "atoms_move_by_Å": [1.88, 1.29, 1.29], "saddle_above_the_lowest_form_eV": 0.22}], "neighbours_of_the_atom_that_moves_farthest": {"at_the_limiting_saddle": "1 Cd at 2.48 Å and 2 Se at 2.63 Å", "nearest_other_atom_there": "Cd at 3.32 Å", "nearest_Cd_there_had_they_not_moved": "1.84 Å"}, "size_correction_in_the_barrier_eV": -0.03, "by_the_learned_potential_alone": {"barrier_eV": 0.25, "energies_along_the_limiting_hop_without_size_correction_eV": [0.0, 0.05, 0.19, 0.28, 0.19, 0.06, 0.0], "limiting_hop_bows_by_Å": 0.1}}, "ground_state": {"method": "r²SCAN+rVV10", "program": "dft", "energy_above_hull_meV_per_atom": 0, "magnetic_order": "none"}, "notes_on_the_results": {"notes": ["As the potential relaxes it, without DFT, the interstitial is a pair of Se atoms 2.44 Å apart, in place of one on a site of Se.", "For the interstitial and the saddle, DFT's energy is that of a structure which the potential relaxed and DFT didn't, since DFT's forces on it were already small. The path that was followed crosses the crystal along ⟨110⟩. With other hops, which only the potential followed here and puts no higher than the limiting one, a path crosses the crystal in all three directions.", "The interstitial and the saddle were both started with a spin, and ended with none.", "On the potential's interstitial and saddle, r²SCAN+rVV10 found forces of 0.06 eV/Å (rms), so small that the energy to be gained by relaxing was only estimated.", "Joining hops into one network in all three directions takes 0.23 eV, by a calculation that rests partly on structures which only the potential relaxed.", "In the supercell the potential has 0.28 eV for the saddle that limits its own easiest path, and on the same structures, with no atom moved, a second potential, PET-OMat, has 0.24 eV.", "The search follows a limited number of forms and hops, and can miss a lower path. Of 7 candidate hops, 4 were followed to a saddle, and 2 of those proved to be several hops in a row.", "The remaining notes are on the crystal's structure and ground state.", "At its size, the gap in r²SCAN+rVV10 is typically 20 to 40% too narrow, by our tests, and can be under half the real one."]}, "run_times": {"this_property": ["The learned potential PET-MAD, relaxations and nudged elastic bands for an interstitial's hops (55 atoms, at least 4 paths, minima and saddles relaxed again with 325 atoms): 3.9 min on 16 vCPUs (AMD EPYC).", "The learned potential PET-MAD, finite-difference Hessian to precondition DFT's steps, 2 runs (55 atoms): 45 to 46 s each on 4 vCPUs (AMD EPYC).", "r²SCAN+rVV10 single point, 2 runs (55 atoms, 1 k-point, spin-polarised): 26 to 28 s each on 16 vCPUs (AMD EPYC).", "Together these used 83 vCPU-minutes."]}}